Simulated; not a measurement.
{"formula": "Cd2BeO3", "space_group": "Cmc2_1", "property": "surface energy and band edges", "of": {"face": "(3 1 0)", "termination": "O, with Cd at 0.19 Å beneath it as cut"}, "method": {"name": "r²SCAN on a slab, with HSE06 for the band edges that are marked so", "program": "dft", "known_error": "In our tests on ten faces, ionisation energies were on average 0.4 eV off in HSE06 and 0.8 in r²SCAN, and up to 1.1 and 1.7 too low (MgO), and seven faces' affinities 0.3 and 0.4 eV off on average, and up to 0.9 and 1.2; the surface energy is untested."}, "notes": ["The cut breaks 8.0 Cd–O (2.18 to 2.22 Å) and 4.0 Be–O (1.67 Å) bonds per nm², for the two new faces together.", "The slab is bare and stoichiometric. A learned potential (PET-OMat) chose its cut and starting positions, from which r²SCAN relaxed it, with its middle held. A reconstruction may have been missed.", "The remaining notes are on the crystal's structure and ground state.", "The gap of an oxide of Zn, Cd, In or tetravalent Sn in r²SCAN is often half the real one."], "values": {"surface_energy_J_per_m2": 0.92, "ionisation_energy_eV": 5.61, "electron_affinity_eV": 4.42, "ionisation_energy_hse06_eV": 6.2, "electron_affinity_hse06_eV": 4.05, "gap_at_face_eV": 1.18, "tensile_surface_stress_averaged_over_directions_N_per_m": -0.7, "outer_atoms_move_out_from_slab_middle_A": {"O": {"least": -0.15, "greatest": 0.04}}}, "structure": {"cell": {"a": 10.066, "b": 5.78, "c": 4.972}, "sites": [["Cd", "8b", 0.1554, 0.186, 0], ["Be", "4a", 0, 0.3484, 0.4795], ["O", "4a", 0, 0.4127, 0.1562], ["O", "8b", 0.1367, 0.1936, 0.5453]], "relaxed_in": "r²SCAN", "starting_structure": "a calculated one from the Alexandria database", "slab": {"atoms": 144, "thickness_A": 17.4, "surface_cell": {"a": 10.02, "b": 9.94, "gamma": 90.0}}}, "ground_state": {"method": "r²SCAN", "program": "dft", "energy_above_hull_meV_per_atom": 82, "magnetic_order": "none"}, "notes_on_the_results": {"notes": ["Relaxing doubles the face's cell."]}, "run_times": {"this_property": ["The learned potential PET-OMat, first guess at the structure, which DFT may not use (12 atoms): 9 s on 4 vCPUs (AMD EPYC).", "The learned potential PET-OMat, screening and relaxations of candidate slabs, 3 runs (at most 128 atoms): from 61 s (1 face) to 6.8 min (13 faces) on 16 vCPUs, summing to 9.4 min.", "r²SCAN relaxation in a fixed cell, 8 runs (cell with vacuum): from 11 s (36 atoms, 12 k-points, 4 steps) to 1.7 min (144 atoms, 4 k-points, 6 steps) on 16 vCPUs (AMD EPYC), summing to 4.9 min.", "r²SCAN single point, 11 runs (cell with vacuum): from 15 s (36 atoms, 20 k-points) to 1.9 min (144 atoms, 6 k-points) on 16 vCPUs (AMD EPYC), summing to 6.3 min.", "r²SCAN single point, 6 runs: from 12 s (12 atoms, 100 k-points) to 32 s (36 atoms, 9 k-points, cell with vacuum) on 4 vCPUs (AMD EPYC), summing to 2.2 min.", "r²SCAN single point with band energies, 4 runs (cell with vacuum): from 49 s (48 atoms, 20 k-points, bands at 28 k-points) to 3.9 min (144 atoms, 6 k-points, bands at 14 k-points) on 16 vCPUs (AMD EPYC), summing to 6.7 min.", "r²SCAN single point with band energies, 2 runs (12 atoms, bands at 1 k-point): 8 s (48 k-points) and 13 s (150 k-points) on 4 vCPUs (AMD EPYC).", "HSE06 single point with band energies (12 atoms, 150 k-points, bands at 3 k-points): 26 s on 16 vCPUs (AMD EPYC).", "HSE06 single point, 4 runs (cell with vacuum): from 42 s (36 atoms, 9 k-points) to 3.6 min (96 atoms, 4 k-points) on 16 vCPUs (AMD EPYC), summing to 5.8 min.", "Together these used 9.1 vCPU-hours.", "These runs were for 4 cuts of its faces together."]}}